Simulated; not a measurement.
{"series": "Sharp joins with W(001)", "what_changes": "the other conductor, and with it the match of the lattices", "about": "These values are gathered from the members' own records, and the series may have further members that aren't given here. A pair of members is compared in the methods that have both. The methods disagree on it if two put it in opposite orders, each by more than any stated margin, and it's otherwise too close to tell if one is within that margin. Signs are counted likewise. A percentage is null where the mean size is within the margin. Agreement between methods doesn't show that they're right.", "quantities": [{"quantity": "the specific resistance at 300 K, in fΩ m²", "methods_and_checks": ["Landauer transmission at zero bias between perfect leads, by plane-wave DFT, with every method on one structure. The value is 1/G − (1/G₁ + 1/G₂)/2, where G₁ and G₂ are the ballistic conductances of the two leads alone. This method missed its lab check. On sharp joins of 27 pairs of elemental metals, the main method differed from the resistances measured in cold, mostly sputtered multilayers by a factor of 1.8 on average, with 16 too high, and several off by over threefold. A magnet counted by a quarter of the sum of its two spins' resistances. Without the 4 pairs that mix most in those samples the mean factor was 1.6. Where two pairs' measurements differ by over 75%, it ordered them rightly 83% of the time. Through a layer of h-BN it was many orders of magnitude under the one measurement, whose transferred sheet may not have been in clean contact. We found no usable measurement for a conducting liner, a residue or a compound's join."], "members": [{"member": "Cu(001)", "note": "8:5 cells of Cu:W, with their closest rows 18° apart and strains of up to 0.5%. Other forms, in r²SCAN: 1.48 (0.01 J/m² higher).", "r²SCAN": 1.3, "PBEsol": 1.2, "LAK": 1.52, "PBEsol+SOC": 1.37}, {"member": "Mo(001)", "note": "2:2 cells of Mo:W, with their closest rows 0° apart and strains of up to 0.3%.", "r²SCAN": 0.25, "PBEsol": 0.221, "LAK": 0.335, "PBEsol+SOC": 0.335}], "agreement": {"margin": 0.02, "all methods": {"on_each_member's_sign": {"agree": 2, "disagree": 0}, "on_each_pair's_order": {"agree": 1, "disagree": 0}}, "PBEsol against r²SCAN": {"on_each_member's_sign": {"agree": 2, "disagree": 0}, "on_each_pair's_order": {"agree": 1, "disagree": 0}, "mean_difference": -0.0645, "mean_absolute_difference_as_percent_of_the_mean_size": 8.3, "mean_absolute_difference_in_changes_between_members_as_percent_of_their_mean_size": 6.8}, "LAK against r²SCAN": {"on_each_member's_sign": {"agree": 2, "disagree": 0}, "on_each_pair's_order": {"agree": 1, "disagree": 0}, "mean_difference": 0.152, "mean_absolute_difference_as_percent_of_the_mean_size": 19.7, "mean_absolute_difference_in_changes_between_members_as_percent_of_their_mean_size": 12.9}, "PBEsol+SOC against r²SCAN": {"on_each_member's_sign": {"agree": 2, "disagree": 0}, "on_each_pair's_order": {"agree": 1, "disagree": 0}, "mean_difference": 0.0775, "mean_absolute_difference_as_percent_of_the_mean_size": 10.0, "mean_absolute_difference_in_changes_between_members_as_percent_of_their_mean_size": 1.4}}}, {"quantity": "the work of adhesion (the least, where several interfaces were parted), in J/m²", "methods_and_checks": ["Plane-wave DFT, at 0 K, with the other methods as single points. Works of adhesion missed our lab check, on 12 similar pairs, nearly all with Cu. Clean cells at 0 K differed from the measurements, most of which were made hot, by 99% of their size on average (10 too high)."], "members": [{"member": "Cu(001)", "note": "8:5 cells of Cu:W, with their closest rows 18° apart and strains of up to 0.5%.", "r²SCAN": 3.66, "PBEsol": 3.82, "RPBE": 2.88}, {"member": "Mo(001)", "note": "2:2 cells of Mo:W, with their closest rows 0° apart and strains of up to 0.3%.", "r²SCAN": 7.59, "PBEsol": 7.78, "RPBE": 6.67}], "agreement": {"margin": 0.05, "all methods": {"on_each_member's_sign": {"agree": 2, "disagree": 0}, "on_each_pair's_order": {"agree": 1, "disagree": 0}}, "PBEsol against r²SCAN": {"on_each_member's_sign": {"agree": 2, "disagree": 0}, "on_each_pair's_order": {"agree": 1, "disagree": 0}, "mean_difference": 0.175, "mean_absolute_difference_as_percent_of_the_mean_size": 3.1, "mean_absolute_difference_in_changes_between_members_as_percent_of_their_mean_size": 0.8}, "RPBE against r²SCAN": {"on_each_member's_sign": {"agree": 2, "disagree": 0}, "on_each_pair's_order": {"agree": 1, "disagree": 0}, "mean_difference": -0.85, "mean_absolute_difference_as_percent_of_the_mean_size": 15.1, "mean_absolute_difference_in_changes_between_members_as_percent_of_their_mean_size": 3.6}}}]}